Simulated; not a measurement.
{"formula": "Rb2HfS3", "space_group": "Cmcm", "property": "orbital make-up of the electronic states", "method": {"name": "r²SCAN+rVV10, with Löwdin's projections of the states", "program": "our DFT code", "known_error": "In our tests on 61 crystals, our DFT code and VASP agreed within 0.05 eV on a centre and 1 point on a share nine times in ten, but another choice of orbitals often changes a share by 10 to 60% of itself, and typically moves a centre by 0.1 eV, or by 0.3 for an early metal's d and 0.7 for a metal's p."}, "notes": ["Our DFT code projects the states on free atoms' orbitals, made orthogonal by Löwdin's method, and our own script averages over energy, so counts and shares are approximate.", "A shell's centre is the mean energy of the middle 80% of its filled states, over all its element's atoms, and its marks are the means around their 10% and 90% points. Its count includes its share of the bonds, so a formally empty shell has one too.", "Energies are from the valence-band top, and states are counted down to −17 eV. A shell may have gaps between its marks, so its centre is a mean and needn't be a level. Weight in a distant band can pull a mark far out, and the centre too.", "The shares of the highest filled and the lowest empty state are means over any states that are degenerate with them. Those within 0.3 eV can differ, since a flatter band nearby can outweigh that state.", "The rest of the states lies in shells that aren't named, such as most elements' outer s, or in no orbital, as between the atoms. Most metals' empty p shells aren't projected on, so their neighbours' counts and shares take in part of that weight.", "These states are calculated without spin–orbit coupling, which would split Hf 5d and Rb 4p.", "The remaining notes are on the crystal's structure and ground state.", "The gap in r²SCAN+rVV10 is typically 20 to 30% too narrow, by our tests."], "structure": {"cell": {"a": 12.133, "b": 8.772, "c": 6.77}, "sites": [["Rb", "8g", 0.1564, 0.1626, 0.25], ["Hf", "4c", 0, 0.5841, 0.25], ["S", "4c", 0, 0.8501, 0.25], ["S", "8e", 0.3602, 0, 0]], "relaxed_in": "r²SCAN+rVV10", "starting_structure": "a calculated one from the Alexandria database"}, "values": {"filled_shells": {"Rb 4p": {"electrons_per_atom": 6.0, "centre_eV": -10.37, "lower_mark_eV": -10.8, "upper_mark_eV": -10.2}, "Hf 5d": {"electrons_per_atom": 2.7, "centre_eV": null, "lower_mark_eV": null, "upper_mark_eV": -1.2}, "S 3p": {"electrons_per_atom": 4.9, "centre_eV": -1.67, "lower_mark_eV": -3.1, "upper_mark_eV": -0.5}}, "shares_within_0.3_eV_of_the_valence_band_top_percent": {"S 3p": 94, "Hf 5d": 3, "the rest": 3}, "shares_within_0.3_eV_of_the_conduction_band_bottom_percent": {"Hf 5d": 74, "S 3p": 10, "the rest": 16}, "shares_of_the_highest_filled_state_percent": {"S 3p": 97, "Hf 5d": 1, "the rest": 2}, "shares_of_the_lowest_empty_state_percent": {"Hf 5d": 74, "S 3p": 8, "the rest": 18}}, "ground_state": {"method": "r²SCAN+rVV10", "program": "our DFT code", "energy_above_hull_meV_per_atom": 0, "magnetic_order": "none"}, "notes_on_the_results": {"notes": ["Part of Hf 5d lies far down, among the s bands, which pull its lower mark down to −10.5 eV, and can pull its centre too, which comes out at −2.93 eV, so neither is given as a value.", "The highest energy at which Rb 4p holds most of the states is −10.01 eV, and the next band begins 5.90 eV above that.", "The remaining notes are on the crystal's structure and ground state.", "The crystal's relaxation began in space group C2/c with 12 atoms in the primitive cell, and ended within 0.03 Å of the higher symmetry of space group Cmcm."]}, "run_times": {"this_property": ["Our DFT code, r²SCAN+rVV10 single point with density of states (12 atoms, 4×4×4 k-mesh, 8×8×8 k-mesh for the density of states): 35 s on 16 vCPUs (AMD EPYC)."]}}